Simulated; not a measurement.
{"material": "amorphous SiO₂/largely crystalline HfO₂ with an oxide layer of 75% Pb and 25% Th", "family": "dipole layers between amorphous silica and largely crystalline hafnia", "design": {"dopant": "Pb", "codopant": "Th", "share": 25}, "added_cations_1e14_per_cm2": {"Pb": 5.44, "Th": 1.81}, "method": "Learned potentials made this structure. NEP89 quenched the two films, and PET-MAD relaxed them, and then, with every mass set to 25 u, melted the middle of the stack at 5000 K, held it at 3200 K for 4.5 ps, cooled it to 1400 K in 9 ps and then to 100 K, and relaxed it. r²SCAN at 500 eV (PAW, Γ point, dipole correction) then relaxed it for up to 12 steps, towards 0.12 eV/Å. Atoms tagged 0 stayed where the potentials put them, and those tagged 2 moved as one body. The undoped stacks' and crystalline oxides' values were calculated beforehand in the DFT code, with the same PAW files. A threshold shift is the vacuum step of a blank, which is the same stack with a layer of HfO₂, less this stack's.", "check_against_measurements": "This method missed its check: for six elements, differences between mean shifts were 0.32 V off, where 0.25 was allowed and predicting no change gives 0.44. That supports a large change's direction, and not its size. The other quantities are unchecked. No measured shift was compared for Pb. No measured shift was compared for Th.", "limits": "There is no silicon channel, gate metal or fixed charge, and the layer was put at the interface by hand. The potentials have no explicit long-range electrostatics. PET-MAD's energies favour large dipoles more than r²SCAN's do, so it probably exaggerates differences between layers. The slab's free faces can set its gap. The melt's height is fixed by an assumed volume for each oxide, which the added thickness mostly repeats.", "note": "This is one small glass. Its step scatters from glass to glass by 0.6 to 1.2 V, depending on the layer, so only the mean of many is a prediction. A state's shares are as the DFT code divides it among the atoms, and another division would give other shares.", "zero_of_the_shifts": "The blank only adds HfO₂ to HfO₂, which should shift nothing, yet its vacuum step lies 0.26 ± 0.05 V from that of the stack with no layer, for an unknown cause. So the zero of these shifts is unsure by about that much, and those from the blank were mostly more negative than the measured ones.", "threshold_shift_of_all_cells_V": {"mean": -0.705, "standard_error": 0.078, "cells": 128, "mean_from_the_stack_with_no_layer": -0.44}, "r2SCAN": {"vacuum_step_hafnia_less_silica_eV": -0.529, "slab_gap_eV": 3.317, "highest_filled_state_shares": {"Si": 0.01, "O": 0.8, "Hf": 0.02, "Pb": 0.16, "Th": 0.01}, "lowest_empty_state_shares": {"Si": 0.03, "O": 0.37, "Hf": 0.01, "Pb": 0.6, "Th": 0.0}, "threshold_shift_V": -0.712, "largest_force_left_eV_per_angstrom": 0.048, "dopants": {"Pb": {"effective_coordination_number": 3.28, "oxygen_bond_angstrom": 2.328, "share_of_its_oxygens_on_Si": 0.62, "share_of_its_oxygens_on_Hf": 0.56}, "Th": {"effective_coordination_number": 6.54, "oxygen_bond_angstrom": 2.376, "share_of_its_oxygens_on_Si": 0.29, "share_of_its_oxygens_on_Hf": 0.86}}, "Si_O_Si_bridges": 41, "oxygens_on_one_Si": 14, "O_O_bonds": 0}, "structure_from_the_learned_potentials": {"cell_angstrom": [10.5, 10.5, 30.0], "elements": "Si Si O O O O Si Si O Si Si Si O O Si O O O O O Si Si Si O Si Si O O Si Si O Si O O O O O Si Si O O O O O O O O O O O Si O Si O O O Si O O O Si O O O O O O O O Si Si O O O O O Hf Hf Hf O O O Hf O O O O O Hf O Hf O Hf O O O O Hf O O Hf O Hf Hf Hf O O Hf Hf O Hf O O O O O Hf O O O O O Hf Hf Hf O Hf O Hf O O O O O O Hf O O O O O Hf O Hf Pb O O Pb Th O O O Pb O Pb O Th Pb Pb O O O", "tags": "111011101000100000101010100111110001000011100110010010100101111001100101112111111212122221212121122212221112112222121112212121122211112222221121111111111111111111", "positions_angstrom": [[0.507, 1.442, 10.452], [8.159, 1.07, 9.377], [1.787, 5.599, 9.673], [2.651, 1.291, 7.393], [9.795, 6.268, 12.97], [8.407, 8.532, 13.0], [4.3, 8.995, 12.699], [8.625, 1.405, 6.284], [6.681, 6.692, 12.455], [2.862, 2.906, 7.324], [1.826, 6.92, 8.677], [10.411, 3.842, 6.234], [9.02, 4.183, 11.411], [6.499, 3.457, 7.557], [7.624, 4.631, 7.601], [4.256, 3.054, 6.402], [7.015, 5.874, 6.777], [8.949, 10.359, 5.861], [5.885, 9.2, 12.212], [7.37, 8.236, 5.736], [9.177, 7.423, 13.95], [3.783, 0.12, 7.431], [2.015, 3.992, 9.858], [3.461, 9.398, 6.4], [7.136, 8.167, 12.021], [7.291, 8.768, 8.942], [8.755, 1.414, 7.927], [10.203, 2.632, 16.822], [0.453, 7.879, 16.343], [7.669, 3.962, 10.505], [10.36, 8.178, 14.81], [1.696, 3.024, 12.606], [2.096, 7.242, 5.53], [6.136, 8.044, 8.052], [7.091, 1.838, 5.798], [8.659, 4.036, 14.06], [9.135, 4.276, 7.147], [0.604, 6.722, 6.018], [6.324, 7.329, 6.588], [3.176, 3.6, 8.782], [0.813, 1.762, 12.022], [9.523, 0.807, 10.259], [7.519, 2.392, 10.048], [7.843, 4.937, 9.165], [9.776, 2.42, 5.652], [7.504, 8.123, 10.409], [1.719, 8.274, 9.552], [1.421, 3.504, 6.817], [3.222, 7.095, 7.853], [6.384, 4.186, 11.475], [3.409, 7.758, 6.375], [8.639, 8.682, 7.983], [3.87, 1.302, 17.614], [4.869, 7.239, 5.866], [3.34, 9.316, 11.384], [10.0, 7.893, 5.753], [8.78, 8.806, 6.334], [1.583, 0.328, 10.02], [7.026, 10.352, 9.19], [8.235, 6.665, 15.006], [9.583, 4.655, 12.868], [5.105, 2.148, 17.035], [0.785, 2.892, 9.682], [5.224, 0.85, 7.206], [3.758, 9.966, 8.892], [2.543, 3.749, 11.38], [0.608, 4.125, 13.098], [0.204, 5.249, 5.397], [0.657, 6.54, 7.635], [2.612, 9.587, 9.986], [5.748, 2.313, 6.685], [4.009, 10.054, 13.863], [3.576, 10.207, 17.662], [8.839, 2.517, 20.417], [7.818, 2.521, 24.597], [7.456, 3.047, 17.034], [7.405, 6.127, 19.272], [10.093, 4.361, 20.466], [4.796, 7.746, 20.434], [6.027, 6.043, 20.895], [3.712, 1.725, 19.263], [2.568, 6.026, 24.591], [7.585, 9.478, 19.432], [10.259, 2.524, 24.54], [5.701, 4.586, 14.981], [7.82, 6.02, 24.592], [2.561, 9.525, 24.595], [10.213, 7.777, 22.583], [8.964, 7.773, 24.17], [8.691, 4.477, 18.829], [6.377, 9.521, 23.07], [0.854, 6.031, 21.036], [8.965, 0.77, 24.172], [0.939, 9.585, 20.751], [7.49, 4.268, 22.78], [3.41, 4.059, 18.25], [0.518, 9.346, 17.104], [3.711, 0.772, 24.17], [4.963, 0.771, 22.585], [7.492, 0.769, 22.784], [5.375, 4.203, 17.0], [4.964, 7.77, 22.583], [3.711, 7.774, 24.167], [3.714, 4.273, 24.172], [10.165, 0.895, 20.411], [0.991, 0.956, 18.819], [3.61, 6.307, 19.654], [1.128, 6.026, 23.064], [1.955, 9.629, 18.835], [6.162, 7.885, 18.996], [6.378, 6.02, 23.069], [7.491, 7.772, 22.782], [4.963, 4.272, 22.587], [10.215, 0.772, 22.584], [3.638, 9.432, 20.188], [10.26, 6.025, 24.537], [2.29, 5.965, 17.944], [4.058, 5.818, 16.695], [1.491, 4.61, 16.487], [2.241, 7.777, 22.776], [2.243, 0.776, 22.779], [1.341, 7.675, 18.974], [6.377, 2.518, 23.07], [7.387, 2.505, 18.993], [1.125, 9.526, 23.065], [6.039, 4.177, 19.014], [4.921, 0.611, 20.473], [10.255, 9.526, 24.54], [1.128, 2.525, 23.067], [2.566, 2.525, 24.596], [8.697, 7.814, 18.969], [6.313, 0.646, 19.039], [6.158, 9.476, 20.988], [5.908, 2.436, 20.895], [5.002, 9.521, 24.538], [8.965, 4.27, 24.168], [5.008, 2.521, 24.544], [5.01, 6.025, 24.543], [7.813, 9.522, 24.603], [2.242, 4.274, 22.78], [0.841, 2.576, 20.986], [1.414, 2.97, 17.714], [10.214, 4.271, 22.582], [10.235, 7.69, 20.434], [6.558, 3.089, 13.613], [4.07, 7.426, 13.077], [8.754, 0.6, 18.656], [5.988, 6.944, 15.26], [8.98, 4.745, 16.453], [6.936, 5.733, 17.219], [10.151, 6.624, 16.979], [0.972, 4.536, 18.975], [9.402, 0.567, 16.521], [1.998, 7.32, 16.285], [4.93, 6.033, 11.335], [8.872, 6.067, 20.732], [4.223, 4.146, 20.33], [2.725, 5.582, 14.794], [2.213, 0.504, 14.606], [2.667, 2.553, 13.764], [8.954, 9.612, 20.804], [2.634, 1.804, 16.647]]}, "structure_after_r2SCAN": {"cell_angstrom": [10.5, 10.5, 30.0], "elements": "Si Si O O O O Si Si O Si Si Si O O Si O O O O O Si Si Si O Si Si O O Si Si O Si O O O O O Si Si O O O O O O O O O O O Si O Si O O O Si O O O Si O O O O O O O O Si Si O O O O O Hf Hf Hf O O O Hf O O O O O Hf O Hf O Hf O O O O Hf O O Hf O Hf Hf Hf O O Hf Hf O Hf O O O O O Hf O O O O O Hf Hf Hf O Hf O Hf O O O O O O Hf O O O O O Hf O Hf Pb O O Pb Th O O O Pb O Pb O Th Pb Pb O O O", "tags": "111011101000100000101010100111110001000011100110010010100101111001100101112111111212122221212121122212221112112222121112212121122211112222221121111111111111111111", "positions_angstrom": [[0.472, 1.465, 10.401], [8.13, 1.084, 9.372], [1.792, 5.606, 9.66], [2.651, 1.291, 7.393], [9.692, 6.275, 12.882], [8.299, 8.584, 12.851], [4.212, 9.048, 12.628], [8.625, 1.405, 6.284], [6.563, 6.71, 12.402], [2.862, 2.906, 7.324], [1.826, 6.92, 8.677], [10.411, 3.842, 6.234], [8.972, 4.136, 11.363], [6.499, 3.457, 7.557], [7.624, 4.631, 7.601], [4.256, 3.054, 6.402], [7.015, 5.874, 6.777], [8.949, 10.359, 5.861], [5.764, 9.194, 12.034], [7.37, 8.236, 5.736], [9.056, 7.479, 13.794], [3.783, 0.12, 7.431], [1.993, 3.998, 9.84], [3.461, 9.398, 6.4], [7.021, 8.167, 11.928], [7.291, 8.768, 8.942], [8.755, 1.414, 7.927], [9.916, 2.802, 16.609], [0.282, 8.071, 16.127], [7.611, 3.954, 10.481], [10.242, 8.283, 14.579], [1.654, 3.028, 12.574], [2.096, 7.242, 5.53], [6.136, 8.044, 8.052], [7.091, 1.838, 5.798], [8.535, 4.1, 13.983], [9.135, 4.276, 7.147], [0.604, 6.722, 6.018], [6.324, 7.329, 6.588], [3.176, 3.6, 8.782], [0.819, 1.747, 11.961], [9.476, 0.847, 10.272], [7.442, 2.396, 9.998], [7.843, 4.937, 9.165], [9.776, 2.42, 5.652], [7.483, 8.065, 10.36], [1.709, 8.283, 9.529], [1.421, 3.504, 6.817], [3.222, 7.095, 7.853], [6.319, 4.199, 11.422], [3.409, 7.758, 6.375], [8.639, 8.682, 7.983], [3.564, 1.444, 17.359], [4.869, 7.239, 5.866], [3.191, 9.464, 11.396], [10.0, 7.893, 5.753], [8.78, 8.806, 6.334], [1.502, 0.351, 9.871], [7.026, 10.352, 9.19], [8.097, 6.802, 14.884], [9.504, 4.654, 12.808], [4.794, 2.305, 16.788], [0.754, 2.918, 9.639], [5.224, 0.85, 7.206], [3.758, 9.966, 8.892], [2.502, 3.775, 11.363], [0.515, 4.094, 13.041], [0.204, 5.249, 5.397], [0.657, 6.54, 7.635], [2.553, 9.632, 9.945], [5.748, 2.313, 6.685], [4.023, 10.067, 13.842], [3.268, 10.349, 17.386], [8.466, 2.691, 20.119], [7.406, 2.709, 24.331], [7.161, 3.218, 16.762], [7.047, 6.293, 19.027], [9.754, 4.545, 20.196], [4.431, 7.936, 20.165], [5.631, 6.216, 20.631], [3.353, 1.878, 18.989], [2.156, 6.214, 24.324], [7.232, 9.648, 19.151], [9.847, 2.712, 24.274], [5.434, 4.734, 14.722], [7.408, 6.208, 24.326], [2.149, 9.713, 24.328], [9.801, 7.965, 22.317], [8.552, 7.961, 23.904], [8.387, 4.679, 18.574], [5.965, 9.709, 22.803], [0.463, 6.221, 20.765], [8.553, 0.958, 23.906], [0.563, 9.782, 20.499], [7.078, 4.456, 22.514], [3.112, 4.234, 17.962], [0.274, 9.552, 16.84], [3.299, 0.96, 23.904], [4.552, 0.959, 22.319], [7.081, 0.957, 22.518], [5.068, 4.361, 16.723], [4.552, 7.958, 22.317], [3.3, 7.962, 23.901], [3.302, 4.461, 23.905], [9.793, 1.077, 20.135], [0.638, 1.134, 18.569], [3.26, 6.501, 19.368], [0.716, 6.214, 22.798], [1.625, 9.826, 18.602], [5.811, 8.05, 18.736], [5.966, 6.208, 22.802], [7.08, 7.96, 22.516], [4.552, 4.459, 22.321], [9.803, 0.96, 22.318], [3.283, 9.621, 19.934], [9.848, 6.213, 24.271], [1.938, 6.153, 17.682], [3.794, 5.99, 16.412], [1.206, 4.77, 16.22], [1.83, 7.964, 22.509], [1.831, 0.963, 22.512], [1.016, 7.889, 18.754], [5.965, 2.706, 22.804], [7.035, 2.654, 18.694], [0.713, 9.714, 22.798], [5.724, 4.358, 18.743], [4.565, 0.788, 20.216], [9.844, 9.714, 24.273], [0.716, 2.712, 22.8], [2.154, 2.713, 24.329], [8.353, 7.986, 18.68], [5.956, 0.825, 18.783], [5.788, 9.654, 20.712], [5.502, 2.627, 20.637], [4.59, 9.709, 24.271], [8.553, 4.458, 23.901], [4.596, 2.709, 24.277], [4.598, 6.213, 24.277], [7.401, 9.709, 24.336], [1.83, 4.462, 22.514], [0.452, 2.761, 20.72], [1.153, 3.148, 17.46], [9.802, 4.458, 22.315], [9.867, 7.883, 20.157], [6.404, 3.141, 13.578], [3.947, 7.477, 12.966], [8.402, 0.765, 18.364], [5.789, 7.128, 15.136], [8.769, 4.915, 16.286], [6.648, 5.898, 16.963], [10.069, 6.79, 16.812], [0.682, 4.698, 18.739], [9.152, 0.756, 16.263], [1.843, 7.569, 16.076], [4.834, 6.008, 11.293], [8.486, 6.255, 20.477], [3.898, 4.351, 20.054], [2.495, 5.848, 14.535], [2.137, 0.474, 14.464], [2.645, 2.549, 13.697], [8.575, 9.789, 20.526], [2.322, 1.938, 16.406]]}, "run_times": ["melt and quench of 2 cells with the learned potential PET-MAD, 64 runs (162 atoms): 2,107 to 6,017 s each on 4 vCPUs (AMD EPYC, Intel Xeon).", "r²SCAN relaxation, 128 runs (162 atoms): 150 to 1,161 s each on 16 vCPUs (AMD EPYC, Intel Xeon).", "HSE06 single point, 4 runs (162 atoms): 513 to 1,019 s each on 16 vCPUs (AMD EPYC, Intel Xeon)."]}